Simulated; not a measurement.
{"formula": "Cu3MnSe4", "space_group": "P-43m", "property": "band gap", "method": {"name": "HSE06, without phonons or spin–orbit coupling", "program": "dft", "known_error": "In our tests HSE06 and r²SCAN disagreed on which magnets are half-metals, as on Co₂MnSi and Co₂FeSi, and we have no test of one spin's gap against measurement."}, "notes": ["HSE06 exaggerates a metal's splitting of the spins, and can make a half-metal of one that really has no such gap, or no moments.", "The calculation keeps the crystal's symmetry, so it could miss a gap that needs orbitals or charges to order, or atoms to pair.", "The remaining notes are on the crystal's structure and ground state.", "Without a U, r²SCAN can turn an insulating sulfide or selenide with moments into a metal, as r²SCAN did GaV₄S₈ in our tests, though most such metals had no gap in HSE06 either.", "r²SCAN can give a metal moments that are too large, or that the real one lacks, and can choose the wrong order."], "caution": "The crystal's structure or ground state is in some doubt; see the notes after the results.", "structure": {"cell": {"a": 5.583}, "sites": [["Cu", "3c", 0, 0.5, 0.5], ["Mn", "1b", 0.5, 0.5, 0.5], ["Se", "4e", 0.2554, 0.2554, 0.2554]], "relaxed_in": "r²SCAN", "starting_structure": "a calculated one, made by putting other elements into a structure from the Materials Project or the Crystallography Open Database and relaxing it with the learned potential PET-OMat"}, "values": {"band_gap_eV": 0.0, "gap_of_one_spin_eV": 3.04}, "ground_state": {"method": "r²SCAN", "program": "dft", "energy_above_hull_meV_per_atom": 32, "band_gap_eV": 0.0, "magnetic_order": "ferromagnetic", "kind_of_order_is_decided_in_this_method": false}, "notes_on_the_results": {"notes": ["It is a half-metal in HSE06: the minority spin has a gap of 3.04 eV, with the Fermi level about 0.4 eV above the gap's lower edge.", "In r²SCAN it is a half-metal too.", "The remaining notes are on the crystal's structure and ground state.", "The magnetic order is undecided, since the lowest states are too close to rank with confidence."]}, "run_times": {"this_property": ["HSE06 single point with band energies, 2 runs (8 atoms, 108 k-points, bands at 9 k-points, spin-polarised): 6.5 to 6.8 min each on 16 vCPUs (AMD EPYC).", "PBEsol+U single point, 2 runs (8 atoms, 3×3×3 k-mesh, spin-polarised): 8 to 9 s each on 4 vCPUs (AMD EPYC).", "PBEsol+U search for the lowest filling of the orbitals (8 atoms, 3×3×3 k-mesh, spin-polarised, light settings): 7 s on 4 vCPUs (AMD EPYC).", "Together these used 3.6 vCPU-hours."]}}